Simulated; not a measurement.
{"step": "CH2ICHO* + O* → CH2ICO* + OH*", "face": "Ru(0001)", "about": "Part of a network of reactions for the thermal atomic layer deposition of Ru on itself. The slab was cut from the crystal at rev-vdW-DF2's lattice (a = 2.711, c = 4.276 Å), and is 6.4 Å thick, with its lowest 50% of atoms held. In rev-vdW-DF2's tests of this slab with Cl, CO and an adatom, a finer k-mesh than the energies' moved an energy of adsorption by up to 0.01 eV (0.5%), a wider cell (where the site was the same) by 0.01 eV (0.6%), and more held layers by 0.07 eV (3.3%), where the percentages are of those energies' mean size.", "method": "Plane-wave PAW DFT in our DFT code. rev-vdW-DF2 made the structures and vibrations, from starts that learned potentials proposed, and r²SCAN+rVV10, optB88-vdW and RPBE are single points on those structures. optB88-vdW is close kin to rev-vdW-DF2, so their agreement shows little, and RPBE has no dispersion, so it binds large fragments too weakly. A star marks what is adsorbed. Each fragment is alone in its cell on a clean face, where a film that grows is crowded and rough. Energies are electronic, with no zero-point energy unless they say so. The slab is Ru64, with its lowest 32 atoms held, in a cell of 1.02 nm² by 22.5 Å, with a dipole correction. Its k-mesh is 2×2 shifted for structures and 3×3 shifted for energies, which are extrapolated from a Gaussian smearing of 0.2 eV. Each energy had a search for lower electronic states. rev-vdW-DF2's also tested for a magnet, and the other methods have spin only where it found one. Wavenumbers are with the slab held still, so by the reduced mass the stretch of a bond to one of its atoms is too low, by up to about half where that atom is much the lighter. Reactants and products are each at their lowest found, and apart, from runs that aren't among those timed here. Atoms count as bonded within 1.22 times the sum of their covalent radii plus 0.1 Å, and hollows of different stacking aren't told apart.", "search": "The learned potential PET-MAD began 36 scans and 80 guesses with the bonds half made, and refined the lowest. Another learned potential climbed from 32 copies of the lowest tops. DFT tried 2 of the lowest paths, and a lower one may exist. Moves between sites and conformers are taken to be faster than the step. One calculator jumped between all these structures, which is the likely cause of any warning on its trajectory's energy.", "known_errors": ["Against 15 barriers of small molecules on Ru, Rh, Ir and NiAl, derived from measurements (three are those of functionals that match molecular beams, one of them RPBE), the mean absolute error was 0.41 eV (46% of the mean size) in rev-vdW-DF2, 0.50 (55%) in r²SCAN+rVV10, 0.35 (39%) in optB88-vdW and 0.16 (18%) in RPBE. On average rev-vdW-DF2 put the 7 from the gas 0.56 eV (77%) too low, the 5 splittings on the surface 0.29 eV (31%) too low and the 3 recombinations 0.28 eV (22%) too high. In rev-vdW-DF2, 29 differences between them of over 0.2 eV (0.87 on average) were 58% off, and 86% had the right sign. So rev-vdW-DF2 missed our pass mark (0.2 eV and 25%, with differences under 50% off and 85% right in sign). RPBE met it. Trends between faces are barely tested. No measured case had a halogen, a precursor or a large ligand, or was on Mo or a silicide.", "A random 162 steps were searched again on PET-MAD alone, about three times as hard and from another seed. In rev-vdW-DF2 its top was over 0.1 eV lower (about 14% of a typical barrier) in 24, and that much higher in 11. Only 10 of the lower ones were converged saddles that lead to the products, and those were at most 0.5 eV lower.", "As a test of the program alone, VASP made r²SCAN+rVV10 single points on the same structures for 1099 steps of smaller fragments without spin. Its barriers differed from our DFT code's by a mean 0.004 eV (0.6% of their mean size), and by at most 0.03."], "outcome": "On the lowest proposed path DFT couldn't converge this step's saddle, so the barrier is only an estimate, which may be too high or too low. The top is no stationary point: DFT relaxed it with its reacting coordinates held where PET-MAD's path was highest, and with springs on any other bond within the adsorbate that was about to part. ", "in_rev-vdW-DF2": {"apart": {"CH2ICHO*": "O to 2 Ru; C to 1 Ru; I to 2 Ru", "O*": "O to 3 Ru", "OH*": "O to 3 Ru"}, "at_the_top": {"bonds_to_the_slab_Å": {"O1–Ru(s)": [2.2, 2.31], "C2–Ru(s)": [2.11], "I7–Ru(s)": [2.68, 2.72, 2.81], "O8–Ru(s)": [2.07, 2.09]}, "own_bonds_Å": {"O1–C2": 1.36, "C2–C4": 1.39, "C4–H5": 1.1, "C4–H6": 1.09, "C4–I7": 2.53, "H3–O8": 1.19}, "bader_charge_e": -1.22, "bader_charges_e": {"O1": -1.01, "C2": 0.28, "H3": 0.44, "C4": -0.09, "H5": 0.06, "H6": 0.06, "I7": -0.01, "O8": -0.94}, "work_function_eV": {"clean": 5.3, "with_it": 4.61}, "d_band_centre_of_the_bonded_atoms_when_clean_eV": -1.46, "largest_move_of_a_slab_atom_Å": 0.07, "wavenumbers_cm-1": "1295i 49 67 73 128 152 196 239 252 267 350 442 514 543 752 876 904 1014 1093 1233 1298 1425 3010 3116", "structure_Å": "O1 0.00 0.00 1.71; C2 -1.17 -0.55 2.13; H3 -2.41 0.12 1.96; C4 -1.25 -1.44 3.19; H5 -0.44 -1.47 3.93; H6 -2.26 -1.65 3.57; I7 -1.11 -3.77 2.24; O8 -3.45 0.59 1.59; Ru(s) -1.18 -0.79 0.03; Ru(s) 0.21 1.57 0.03; Ru(s) -2.53 -3.15 0.00; Ru(s) -1.18 -5.49 0.02; Ru(s) 0.22 -3.15 -0.01; Ru(s) -3.89 -0.73 0.04; Ru(s) -2.58 1.58 -0.01"}}, "notes": ["CH2ICO* has no energy, as it relaxed to CH2CO* + I*."], "run_times": ["a search for a fragment's poses with the learned potential PET-MAD (71 atoms): 499 s on 16 vCPUs (Intel Xeon).", "a search for a step's saddles with the learned potential PET-MAD (72 atoms): 3,281 s on 16 vCPUs (Intel Xeon).", "rev-vdW-DF2 search for a saddle and its ends in our DFT code, with the learned potential PET-MAD choosing the steps (72 atoms): 987 s on 16 vCPUs (AMD EPYC).", "rev-vdW-DF2 relaxation of a slab in our DFT code (64 atoms): 29 s on 16 vCPUs (AMD EPYC).", "rev-vdW-DF2 single point on a slab in our DFT code, with a search for lower electronic states, 3 runs (64 to 72 atoms): 16 to 462 s each on 16 vCPUs (AMD EPYC).", "r²SCAN+rVV10 single point on a slab in our DFT code, with a search for lower electronic states, 2 runs (64 to 72 atoms): 130 to 176 s each on 16 vCPUs (AMD EPYC).", "optB88-vdW single point on a slab in our DFT code, with a search for lower electronic states, 2 runs (64 to 72 atoms): 32 to 45 s each on 16 vCPUs (AMD EPYC).", "RPBE single point on a slab in our DFT code, with a search for lower electronic states, 2 runs (64 to 72 atoms): 24 to 35 s each on 16 vCPUs (AMD EPYC).", "searches for saddles and their ends with a learned potential, and not DFT (72 atoms): 7 s on one shared H100.", "rev-vdW-DF2 force constants of an adsorbate by finite differences in our DFT code, 2 runs (72 atoms): 301 to 363 s each on 16 vCPUs (AMD EPYC)."]}